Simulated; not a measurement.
{"formula": "LiZnP3O9", "space_group": "P2_12_12_1", "property": "band gap", "method": {"name": "HSE06, without phonons or spin–orbit coupling, but for the values that name the coupling", "program": "dft"}, "notes": ["Coordinates of k are in the reciprocal axes of the conventional cell."], "values": {"band_gap_eV": 7.37, "gap_type": "direct", "valence_top_at": "Γ", "conduction_bottom_at": "Γ", "least_direct_gap_eV": 7.37, "band_gap_with_spin_orbit_eV": 7.36}, "structure": {"cell": {"a": 8.345, "b": 8.529, "c": 8.642}, "sites": [["Li", "4a", 0.1521, 0.1346, 0.1162], ["Zn", "4a", 0.1291, 0.8567, 0.342], ["P", "4a", 0.0292, 0.3204, 0.8172], ["P", "4a", 0.1849, 0.4789, 0.3113], ["P", "4a", 0.2025, 0.809, 0.9411], ["O", "4a", 0.0403, 0.7724, 0.8475], ["O", "4a", 0.0885, 0.6143, 0.3677], ["O", "4a", 0.1047, 0.8746, 0.5822], ["O", "4a", 0.1182, 0.383, 0.1811], ["O", "4a", 0.1324, 0.1914, 0.8784], ["O", "4a", 0.14, 0.4641, 0.7642], ["O", "4a", 0.1585, 0.8631, 0.0988], ["O", "4a", 0.1886, 0.0923, 0.3446], ["O", "4a", 0.2246, 0.3645, 0.4537]], "relaxed_in": "r²SCAN", "starting_structure": "a measured one from the Crystallography Open Database"}, "ground_state": {"method": "r²SCAN", "program": "dft", "energy_above_hull_meV_per_atom": 0, "band_gap_eV": 6.02, "magnetic_order": "none"}, "notes_on_the_results": {"notes": ["The valence bands are as high at a point near k = (0.04, 0.12, 0.17), to within 0.01 eV.", "The gap with spin–orbit coupling is HSE06's, less the 0.01 eV that the coupling takes from the gap in r²SCAN on this structure."], "on_the_method": {"known_error": "In our tests on 19 crystals other than halides to which it gave over 6 eV, HSE06 missed the measured gap, mostly an edge of absorption, by 0.65 eV on average, and was usually too narrow."}}, "run_times": {"this_property": ["HSE06 single point with band energies (56 atoms, 3×3×3 k-mesh, bands at 8 k-points): 94 s on 32 vCPUs (AMD EPYC).", "r²SCAN+SOC single point with band energies (56 atoms, 3×3×3 k-mesh, with a search for the band edges over many further k-points): 5.6 min on 16 vCPUs (AMD EPYC).", "Together these used 2.3 vCPU-hours.", "Of these, the runs added for a study of the band edges with spin–orbit coupling (methods run: r²SCAN+SOC) used 89 vCPU-minutes.", "A calculation may also rest on runs that weren't added for it."]}}